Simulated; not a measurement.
{"formula": "SrMo3O6(PO4)2", "space_group": "P2_1/m", "property": "magnetic ordering temperature, exchange couplings and magnons", "method": {"name": "r²SCAN+U (U = 2.7 eV on Mo) fit to collinear orders' energies, with a classical Monte Carlo", "program": "The DFT code and UppASD 6.0.2", "known_error": "On oxides and fluorides with a U it was mostly too low, and came within a quarter of the measured ordering temperature for 7 of 9 in our first test but only 1 of 11 in a second, where it gave 0.1 to 2 times the measured one, and it was far too high for a ferromagnetic iodide."}, "notes": ["These values belong to the calculated collinear order, which may well not be the real one, and another order would have others.", "The couplings are from the energies of collinear orders, with the relaxed crystal held. 14 runs were made, in cells of up to 80 atoms. The k-meshes have 12 to 24 points.", "The model leaves out anisotropy, which can hold a collinear order against a small gain.", "The Curie–Weiss temperature is much rougher than an ordering temperature, and can have the wrong sign where couplings compete.", "A coupling's neighbours are the number of such pairs that an atom of its first site has, on average.", "With the same couplings, quantum spins S would have mean-field and Curie–Weiss temperatures (S + 1)/S times as large as these classical ones.", "With a U the couplings and magnons may still be too strong. Classical spins order too low, which can hide that in the temperature.", "An element's sites are numbered as they come in the structure.", "The remaining notes are on the crystal's structure and ground state.", "The gap in r²SCAN+U may be too narrow, but a U on Mo or W can also open a gap in a crystal that is really a metal.", "r²SCAN+U can choose the wrong magnetic order, or give one to a crystal that really has none.", "A U can give moments to a compound with one d electron that really has none, as it does the metal SrVO₃, and VO₂, whose ions really pair."], "caution": "The crystal's structure or ground state is in some doubt; see the notes after the results.", "structure": {"cell": {"a": 8.36, "b": 6.441, "c": 10.668, "beta": 112.74}, "sites": [["Sr", "2e", 0.0111, 0.25, 0.2471], ["Mo", "2e", 0.3352, 0.25, 0.8766], ["Mo", "2e", 0.748, 0.25, 0.5126], ["Mo", "2e", 0.7613, 0.25, 0.8337], ["P", "2e", 0.3431, 0.25, 0.5612], ["P", "2e", 0.3785, 0.25, 0.1998], ["O", "2e", 0.2742, 0.25, 0.6739], ["O", "2e", 0.4377, 0.25, 0.0805], ["O", "2e", 0.5349, 0.25, 0.3331], ["O", "2e", 0.5412, 0.25, 0.6149], ["O", "2e", 0.5589, 0.25, 0.8848], ["O", "2e", 0.8717, 0.25, 0.7029], ["O", "2e", 0.8944, 0.25, 0.4392], ["O", "2e", 0.9289, 0.25, 0.9854], ["O", "4f", 0.2154, 0.0269, 0.861], ["O", "4f", 0.2594, 0.0637, 0.1921], ["O", "4f", 0.2648, 0.0633, 0.4664]], "relaxed_in": "r²SCAN+U (U = 2.7 eV on Mo)", "starting_structure": "a measured one from the Crystallography Open Database"}, "values": {"curie_temperature_K": null, "mean_field_temperature_K": null, "curie_weiss_temperature_K": -225, "model_keeps_the_order": false, "magnon_bandwidth_meV": null, "mean_spins_with_what_they_induce_μB": {"Mo2": 1.0, "Mo3": 1.0}, "chief_couplings": [{"pair": "Mo2–Mo3", "distance_Å": 3.38, "neighbours": 1, "spins": "opposed", "J_meV": -57.6}, {"pair": "Mo2–Mo3", "distance_Å": 5.48, "neighbours": 2, "spins": "opposed", "J_meV": -0.06}, {"pair": "Mo2–Mo2", "distance_Å": 6.44, "neighbours": 2, "spins": "parallel", "J_meV": -0.12}, {"pair": "Mo3–Mo3", "distance_Å": 6.44, "neighbours": 2, "spins": "parallel", "J_meV": -0.35}]}, "ground_state": {"method": "r²SCAN+U", "program": "dft", "energy_above_hull_meV_per_atom": 1, "magnetic_order": "ferrimagnetic"}, "notes_on_the_results": {"notes": ["They are fitted to E = −Σ J e·e over pairs of unit vectors, so a positive J favours parallel spins. There are 7 couplings, out to 6.4 Å, which take in those of longer bonds. Of the couplings, 3 are too small to tell from none, and taken as none. The fit misses the energies by 0.03 meV per spin, where those energies span 58 meV per spin.", "All of one atom's couplings add up to: Mo2 +57.5, Mo3 +57.1 meV. In such a sum each counts as positive where it favours this order. In the model, parallel spins lie 58 meV per spin above this order, with the structure held.", "Cooled in UppASD, the model ends in a spiral or canted state, 0.41 meV per spin below this order. That gain is 1.4% of the cooled state's energy. In that state the Mo3–Mo3 pairs at 6.44 Å that are parallel in this order have a mean cosine of −0.99, and the Mo2–Mo2 pairs at 6.44 Å that are parallel in this order have a mean cosine of −0.99.", "In a classical Monte Carlo (UppASD) it is disordered even at a twenty-fifth of the 225 K of mean field, so no ordering temperature or magnons are given. Its couplings of over a twentieth of the strongest join the spins only into small groups.", "The remaining notes are on the crystal's structure and ground state.", "Its opposed Mo moments are equal, as in an antiferromagnet, and it counts as ferrimagnetic only because no symmetry relates their sites.", "A U works against bonds between atoms of Mo or W, and favours moments in their place: in our tests with r²SCAN, it removed the pairs of MoO₂'s measured structure, and took the real La₂Mo₂O₇ from 9 to 67 meV per atom above the hull. Here such atoms have moments and lie near enough to bond, so those moments, the structure and any gap may be false, and the crystal may seem more stable than it is."]}, "run_times": {"this_property": ["r²SCAN+U single point, 14 runs (spin-polarised): from 15 s (40 atoms, 24 k-points) to 1.8 min (80 atoms, 12 k-points) on 16 vCPUs, summing to 9.5 min.", "UppASD, classical Heisenberg Monte Carlo temperature scan with the model's ground state (4 spins and 10 couplings per cell, supercells of some thousands of spins): 45 s on 16 vCPUs (AMD EPYC).", "Together these used 2.7 vCPU-hours."]}}